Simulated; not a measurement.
{"formula": "YScO2Se", "space_group": "P2_1/m", "property": "point defect", "of": {"defect": "Zr on Sc's site"}, "method": {"name": "r²SCAN supercell at one k-point, searched from several starting structures in PBEsol, relaxed in VASP, given its energies by single points in our DFT code, corrected for its size, and set against HSE06's band edges", "program": "VASP 6.6.1 for the supercells' structures, with our DFT code for their energies, our DFT code for the band edges and the permittivity, and pydefect 0.10.1 for the correction", "known_error": "Twenty donors' levels were 0.15 eV from measured ones on average, but the seven deeper than 0.1 eV were 0.4 off and the worst 1.4; formation energies were 0.5 eV off for Schottky and Frenkel pairs, nearly all in halides, and a like calculation of neutral oxygen vacancies was 0.8 eV off. All those tests but the oxygen vacancies' had VASP's energies for the supercells, and not our DFT code's. The cells weren't relaxed again in our DFT code, which would usually change the energies only slightly. A capture's relaxation and emission peak are more sensitive to that."}, "notes": ["Charges from +1 to −1 were calculated, in a supercell of 60 atoms whose images lie 10.1 Å apart. There, at one mean-value k-point, away from Γ, VASP relaxed ten defect structures with PBEsol, and then, with r²SCAN, the best at each charge that the defect held. A relaxation stops, often at its first step in the second functional, once it is predicted to gain under 4 meV more in the first or 8 meV in the second, and that gain is counted. One that runs out of steps may have up to 50 meV left. The size correction (after Kumagai and Oba) uses a static permittivity of 11 to 21 by axis.", "The remaining notes are on the crystal's structure and ground state.", "The gap in r²SCAN is typically 20 to 30% too narrow, by our tests."], "caution": "Some of these results are doubtful; see the notes after them.", "values": {"host_band_gap_eV": 3.25, "stable_charges": [1, 0], "further_charges_may_be_stable": true, "transition_levels": [{"charges": "+1/0", "above_valence_band_eV": 2.84, "below_conduction_band_eV": 0.41, "kind": "electron localised at the defect"}], "formation_energy_with_fermi_level_at_valence_band_top_eV": {"+1": -2.04, "0": 0.8}, "formation_energy_with_fermi_level_in_mid_gap_eV": -0.41, "growth_for_these_energies": {"favours_the_defect": "most", "chemical_potentials_from_elements_at_0_K_eV": {"Zr": -1.1, "Sc": -2.05}, "in_equilibrium_with": ["solid Sc₂O₃ from the Materials Project", "solid Y₂Se₃ from the Materials Project", "solid Y₂O₂Se from the Materials Project", "solid ZrO₂ from the Materials Project", "solid ZrSe from the Materials Project"]}, "unpaired_electrons": {"+1": 0, "0": 1}, "capture_of_a_carrier": {"charge_before": 0, "captures": "hole", "zero_phonon_line_eV": 2.84, "relaxation_energy_eV": 0.46, "mean_phonon_energy_meV": 62, "huang_rhys_factor": 7.5, "classical_barrier_to_nonradiative_capture_eV": 3.09, "emission_peak_if_radiative_eV": 2.38, "emission_width_at_300_K_eV": 0.43}}, "structure": {"cell": {"a": 6.378, "b": 3.935, "c": 7.322, "beta": 110.66}, "sites": [["Y", "2e", 0.1879, 0.25, 0.4343], ["Sc", "2e", 0.1562, 0.25, 0.9269], ["O", "2e", 0.9691, 0.25, 0.1038], ["O", "2e", 0.9861, 0.25, 0.6333], ["Se", "2e", 0.5328, 0.25, 0.2551]], "relaxed_in": "r²SCAN", "starting_structure": "a calculated one from the Alexandria database"}, "ground_state": {"method": "r²SCAN", "program": "our DFT code", "energy_above_hull_meV_per_atom": 5, "magnetic_order": "none"}, "notes_on_the_results": {"notes": ["Aligned by the mean electrostatic potential, HSE06's valence-band top lies 0.29 eV below r²SCAN's, and its conduction-band bottom 0.25 eV above r²SCAN's, whose gap is 2.70 eV with the supercell's settings. Unless it is said below, a deep level stays put while those edges move, so its depth changes by that edge's shift.", "The formation energies and levels are from single points in our DFT code with r²SCAN, at the same k-point, on the structures that VASP relaxed: the perfect cell's and the defect's at a charge of +1, and also as the trapped electron distorts it. The elements' energies are our DFT code's too, as the chemical potentials are. The structures, the spins, the orbitals that decide which states count and the relaxation that follows a capture are VASP's. So are r²SCAN's own gap and band edges above.", "At the level (+1/0) the electron is localised on a single Zr (one with 4 O and 3 Se neighbours). Its energy is taken from the orbital that it fills, in the distorted cell with that orbital empty, since r²SCAN would spread it out, and moves with the conduction-band bottom from r²SCAN to HSE06. It isn't known whether the defect can turn negative, since no starting structure put a second electron into the first one's distortion.", "At a charge of +1, it has 4 O at 2.05 to 2.09 Å and 1 Se at 2.70 Å, where Sc had 4 O at 2.04 to 2.11 Å and 1 Se at 2.73 Å. At a charge of 0 the defect has the localised electron. 58% of its orbital is on one Zr. The Zr's 4 bonds to O, of 2.05 to 2.09 Å, lengthen by between 0.02 and 0.09 Å, and its 3 bonds to Se, of 2.70 to 3.24 Å, lengthen by 0.04 Å.", "These energies put the crystal 5 meV per atom above its competing phases of other formulas, which is within the functional's error, so it is taken as level with them, which narrows the chemical potentials' range or fixes them.", "At a charge of 0 the defect can capture a hole from the valence-band top, which frees 2.84 eV. The atoms then move, by 1.6 amu^½ Å in mass-weighted distance, and give 0.46 eV to phonons, so the emission peaks at 2.38 eV. Of that relaxation, 0.23 eV is the correction for the cell's size, mostly for the ions' polarisation beyond it. The motion and its forces are only those within the cell. By the forces that set off that motion, the phonons' mean energy is 62 meV, and so the Huang–Rhys factor is 7.5. That makes the band 0.40 eV wide at half its height in the cold, and 0.43 eV at 300 K. The two states' parabolas cross 3.1 eV up, which is the classical barrier to capture without light. Any error in HSE06's gap passes into these energies. Stiff modes rule the phonons' mean energy, so the Huang–Rhys factor is a lower bound. This isn't the light of a transition within Zr's own d or f shells, which wasn't calculated. In our tests in GaN, this method's emission peaks were 0.15 to 0.9 eV too low.", "Where Zr has a partly filled d or f shell, its levels are less sure, since r²SCAN misplaces such a shell. At a charge of −1 the extra electrons spread widely from each of the search's usual starting structures that settled in PBEsol, whose conduction band lies too low. So four distorted starting structures were relaxed again at a k-point where that band lies 0.41 eV higher. None gave a settled structure with those electrons localised in the gap. A DX centre isn't ruled out.", "O₂ is taken as no richer than at 1000 K and 1 bar, and all else is at 0 K. With the Fermi level less than 2.04 eV above the valence-band top its energy is below zero, so it would form until it had pushed the Fermi level back.", "Only the nearest neighbours are listed, so longer bonds may be left out. HSE06 often makes so wide a gap too narrow, by a few tenths of an eV or, in the widest, by over 2 eV, so levels may lie further from one edge or both than is given, and one just inside the true gap may be missed. The edges' error also passes into the formation energies of charged states, and of those with a shallow or localised carrier."]}, "run_times": {"this_property": ["Our DFT code, r²SCAN single point (10 atoms, 54 k-points): 9 s on 4 vCPUs (AMD EPYC).", "Our DFT code, HSE06 single point with band energies (10 atoms, 54 k-points, bands at 3 k-points): 46 s on 16 vCPUs (AMD EPYC).", "Our DFT code, r²SCAN single point with band energies (10 atoms, 120 k-points, bands at 4 k-points): 12 s on 4 vCPUs (AMD EPYC).", "Our DFT code, r²SCAN DFPT Γ-point phonons, permittivity and Born charges with their ground state (10 atoms, 54 k-points, further k-points of its own for the field's response): 26 s on 16 vCPUs (AMD EPYC).", "pydefect, finite-size charge corrections, 14 runs: 2 to 4 s each on 4 vCPUs, summing to 33 s.", "Our DFT code, r²SCAN single point, 3 runs (60 atoms, 1 k-point): from 18 s to 21 s (both of those: charged cell) on 4 vCPUs (Intel Xeon), summing to 59 s.", "Our DFT code, r²SCAN single point with band energies (10 atoms, 120 k-points, bands at 16 k-points): 10 s on 4 vCPUs (Intel Xeon).", "Its runs, timed or not, include those on the perfect crystal, and any on an element, but not those behind its hull of competing phases."]}}